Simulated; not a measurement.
{"material": "amorphous As₁₀Ge₆Te₇₆Se₈", "nominal_atomic_percent": {"As": 10.0, "Ge": 6.0, "Se": 8.0, "Te": 76.0}, "how_its_cells_were_made": "A learned potential (a NEP) cooled 6 melts of about 100 atoms (starting temperature 1200 K) at 0.7 K/ps, under 0.3 GPa, and another, PET-MAD, annealed them. VASP, in r²SCAN+rVV10 without spin, then relaxed each glass's atoms and volume at 0 K. The melts were cooled under a load, which was chosen to bring six trial glasses near their measured densities. So fast a quench leaves more disorder than a real glass has, and the composition may really crystallise or unmix.", "cell": "Number 6 of 6. One cell's values scatter about the glass's.", "atoms_in_the_cell": {"As": 10, "Ge": 6, "Se": 8, "Te": 76}, "structure": {"method": "A learned potential's quench, last relaxed in r²SCAN+rVV10 by our DFT code.", "cubic_cell_side_angstrom": 15.185, "positions_angstrom": {"As": [[3.05, 15.12, 10.42], [5.38, 10.04, 12.7], [9.28, 15.18, 5.84], [4.99, 7.89, 2.65], [5.11, 8.83, 0.33], [11.48, 3.79, 10.4], [0.14, 1.51, 11.49], [2.56, 9.07, 10.81], [7.14, 9.45, 7.37], [5.3, 2.49, 6.2]], "Ge": [[7.44, 11.36, 14.87], [0.89, 11.51, 6.86], [2.75, 9.36, 15.05], [7.0, 14.77, 0.58], [2.95, 7.14, 12.37], [8.59, 3.42, 4.63]], "Se": [[8.02, 8.56, 5.32], [8.75, 13.12, 0.55], [7.83, 1.19, 4.33], [6.79, 12.0, 12.66], [5.41, 11.19, 0.98], [1.51, 7.52, 14.22], [8.3, 1.56, 0.9], [1.25, 14.51, 11.85]], "Te": [[13.53, 10.85, 12.33], [10.81, 3.71, 3.32], [13.4, 3.97, 1.12], [0.11, 15.07, 4.88], [4.59, 8.87, 6.95], [1.73, 7.05, 9.0], [11.47, 5.08, 14.51], [14.53, 1.91, 13.97], [13.82, 6.8, 2.14], [11.8, 8.33, 5.49], [10.3, 5.92, 11.32], [11.44, 12.01, 13.72], [2.09, 5.09, 11.05], [0.74, 8.88, 6.57], [11.24, 14.05, 7.97], [5.58, 14.17, 2.65], [9.84, 9.84, 1.92], [10.01, 12.13, 4.44], [13.94, 4.48, 10.98], [11.85, 13.61, 3.04], [5.54, 6.55, 5.54], [9.69, 1.66, 7.9], [12.52, 7.6, 14.81], [2.59, 8.35, 3.53], [11.48, 1.31, 12.98], [14.68, 14.66, 8.23], [2.3, 4.26, 2.54], [14.84, 12.32, 4.69], [11.73, 4.27, 7.68], [14.33, 8.63, 8.92], [14.43, 4.69, 8.09], [9.03, 0.29, 11.95], [12.39, 10.88, 1.1], [14.8, 11.91, 9.1], [4.38, 5.4, 0.65], [10.09, 6.36, 2.88], [0.3, 12.47, 15.04], [13.62, 9.36, 3.47], [7.27, 12.06, 6.84], [7.72, 3.99, 10.67], [8.07, 2.65, 13.72], [14.92, 3.4, 3.86], [11.49, 10.94, 6.49], [15.03, 0.48, 2.19], [4.03, 1.41, 2.57], [14.28, 5.81, 5.11], [12.33, 8.32, 11.76], [8.32, 4.11, 7.16], [6.32, 6.48, 10.26], [2.95, 11.12, 13.07], [11.81, 0.45, 5.08], [3.73, 12.65, 9.56], [1.52, 10.44, 1.87], [5.08, 9.42, 10.06], [13.07, 0.53, 10.47], [5.46, 6.49, 12.92], [6.71, 9.87, 3.47], [5.62, 2.1, 10.2], [5.4, 14.88, 13.64], [3.96, 3.85, 8.0], [11.15, 9.51, 9.39], [13.17, 14.47, 14.25], [1.83, 1.09, 8.4], [7.82, 5.78, 1.38], [6.5, 4.39, 3.37], [8.8, 9.15, 14.65], [3.26, 12.62, 6.9], [5.21, 2.42, 13.99], [7.32, 12.72, 9.47], [3.04, 5.31, 5.68], [6.14, 0.67, 7.89], [3.31, 1.02, 5.2], [1.98, 14.41, 1.04], [2.26, 3.76, 14.89], [10.24, 7.22, 8.18], [10.05, 13.08, 10.35]]}}, "density": {"method": "The volume that VASP's r²SCAN+rVV10 gave after the learned potential's quench.", "known_error": "It was about 4% under the measured density in 32 chalcogenide glasses and films.", "g_per_cm3": 5.46}, "thermal_conductivity": {"method": "Calculated by the harmonic theory of Allen and Feldman, in r²SCAN+rVV10 without spin, by our plane-wave PAW DFT code. That relaxed the cell's atoms again at its volume, to 0.003 eV/Å, and found its force constants by perturbation theory, at 300 eV and Γ. They were interpolated to 4×4×4 wavevectors. The long-ranged forces of the Born charges are left out in this cell, where the filled and empty levels at that k-point, which may be a defect's, lie within 0.5 eV, and the levels there are smeared by 0.05 eV. A mode's diffusivity sums its couplings to the others by the heat flux, and we gave that sum's delta function a Gaussian's standard deviation of 0.27 meV, which is four spacings of the lower half of the modes. The modes have Bose–Einstein statistics, and the structure is frozen at every temperature. Anharmonicity, the long free paths of sound waves, any electrons' heat and a film's interfaces are left out.", "known_error": "It usually reads low, and it failed its check on changes. For about 35 chalcogenide glasses and films at room temperature, it gave a median of about 0.75 of the measured value, and 0.6 to 1.15 for eight in ten. Most bulk selenides read about 0.7, as did Ge₂Sb₂Te₅, the best-measured film, while one laboratory's films and two Te-rich glasses mostly read high. It followed the changes among bulk Ge–Ga–Se glasses, but among like tellurides it did worse than assuming none. Other temperatures are unchecked, and many such glasses soften or crystallise below 600 K.", "at_300_k_w_per_m_k": 0.134, "along_x_y_and_z_at_300_k_w_per_m_k": [0.118, 0.134, 0.149], "by_temperature_w_per_m_k": {"100 K": 0.127, "150 K": 0.131, "200 K": 0.132, "250 K": 0.133, "300 K": 0.134, "400 K": 0.134, "500 K": 0.134, "600 K": 0.134}}, "run_times": ["r²SCAN+rVV10 relaxation, perturbation theory and Allen–Feldman sums in our DFT code (100 atoms): 3,711 s on 16 vCPUs (AMD EPYC)."]}